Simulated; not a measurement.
{"formula": "RhCuAl2", "space_group": "Cmme", "property": "optical response and colour of a metal", "method": {"name": "r²SCAN", "program": "dft", "known_error": "In our tests on 21 metals, its reflectance near 633 nm missed the measured one by 4 percentage points in the median, but by 19 to 28 in copper, TiN and AuAl₂, and in an earlier test by 38 in VN."}, "notes": ["The spectrum is that of independent particles, without local fields or spin–orbit coupling. The free electrons' damping isn't calculated, but taken as 0.1 eV. The transitions between bands are smeared by 0.1 eV, and their lifetimes, which would smooth peaks and dips, are left out.", "A reflectance is a flat surface's at normal incidence, and the colour is that of its mirror reflection in daylight. They and ε are means over polarisations. The film is free-standing and has that mean ε, and the sunlight is AM1.5G. The sphere is far smaller than the wavelength, and a value for a range is a mean over photon energy.", "r²SCAN puts the filled d bands of Cu too high, so any transitions from them begin too low, in a true metal by some tenths of an eV.", "The lowest plasmon is taken as the first energy at which ε₁ rises through zero with an ε₂ under 2, or under 5 if that zero is sharp. The strongest peak of energy loss can lie far higher. Over 8 eV ε₁ often grazes zero, so the plasmon can be many eV wide, and another zero could have counted. Its energy hasn't been tested against measurement."], "values": {"unscreened_plasma_energy_of_free_electrons_eV": 2.17, "least_unscreened_plasma_energy_over_polarisations_eV": 1.97, "polarisation_of_plasmon_and_onset": "along a", "lowest_plasmon_eV": 18.58, "interband_onset_eV": 0.43, "reflectance_percent": {"450 nm": 50, "550 nm": 54, "633 nm": 55, "650 nm": 55}, "permittivity_at_633_nm": {"ε1": 12, "ε2": 30}, "interband_ε2": {"0.5 eV": 2.8, "0.75 eV": 6.4, "1 eV": 14, "1.25 eV": 21, "1.5 eV": 28, "2 eV": 29, "3 eV": 17, "5 eV": 9.8}, "colour_CIELAB": {"L*": 78, "a*": 0, "b*": 4, "C*": 4}, "sunlight_absorbed_by_an_opaque_piece_percent": 48, "daylight_through_a_10_nm_film_percent": 17, "width_of_hyperbolic_range_eV": 0.0, "absorption_of_a_small_sphere_in_water_um2_per_um3": {"400 to 700 nm": 10, "700 to 1350 nm": 2.5}, "mean_interband_ε2_from_800_to_2500_nm": 15}, "structure": {"cell": {"a": 5.076, "b": 8.07, "c": 5.146}, "sites": [["Rh", "4g", 0, 0.25, 0.3218], ["Cu", "4a", 0.25, 0, 0], ["Al", "4b", 0.25, 0, 0.5], ["Al", "4g", 0, 0.25, 0.8261]], "relaxed_in": "r²SCAN", "starting_structure": "a calculated one, made by putting other elements into a structure from the Materials Project or the Crystallography Open Database and relaxing it with the learned potential PET-OMat"}, "ground_state": {"method": "r²SCAN", "program": "dft", "energy_above_hull_meV_per_atom": 0, "magnetic_order": "none"}, "notes_on_the_results": {"notes": ["The free electrons' plasma energy is 2.17 eV (2.4 along a, 2.1 along b and 2.0 along c). The plasmon is given for light polarised along a, where the crystal conducts best. That polarisation's ε₁ first rises through zero at 0.40 eV, but with an ε₂ of 9.0 that is too damped to count as a plasmon. The lowest zero that is sharp, or has little loss, is the plasmon at 18.58 eV.", "Up to 8 eV, the mean ε₂ of the transitions between bands has a local peak of 29 at 2.0 eV. For light polarised along a, the ε₂ of the transitions between bands first reaches 1 at 0.43 eV. A clear window, in which it stays under 1 just above the plasmon, is looked for only where the plasmon lies under 5 eV.", "At 633 nm, depending on the polarisation, it reflects 58% along a, 51% along b and 58% along c, a contrast of 7 points.", "The absorption of a small sphere of it in water has no strong, clear peak between 0.5 and 5 eV, but rises to 53 μm² per μm³ by 5 eV. The sphere's plasmon needs ε₁ near −3.5 and a small ε₂.", "From 3.31 eV to 4.87 eV, ε₁ is negative for one polarisation and positive for another, and that is the widest of several such stretches. But to count as hyperbolic it has to be larger in size than ε₂ in both, and no such range is 0.05 eV wide. Within that stretch it comes nearest at 4.21 eV, where ε is −0.95 + 11i along a, 3.4 + 13i along b and −3.3 + 12i along c."]}, "run_times": {"this_property": ["r²SCAN single point with independent-particle optics (8 atoms, 576 k-points, 288-point k-mesh for the optics, 87 bands, k·p interpolation between the k-points): 58 s on 4 vCPUs (AMD EPYC)."]}}